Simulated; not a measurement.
{"formula": "Cu4PtO5", "space_group": "P2/m", "property": "band gap", "method": {"name": "HSE06, without phonons or spin–orbit coupling", "program": "dft", "known_error": "In our tests HSE06 left no gap in two magnets that are measured to have one of about 1 eV or more."}, "notes": ["The calculation keeps the crystal's symmetry, so it could miss a gap that needs orbitals or charges to order, or atoms to pair.", "The remaining notes are on the crystal's structure and ground state.", "r²SCAN binds monovalent Cu in oxides too weakly against divalent Cu and the metal, by about 0.1 eV for each Cu atom in our test against measurement. So it makes Cu₂O unstable against CuO and Cu, though the real one is stable.", "Without a U, r²SCAN can turn an insulating oxide or halide with moments into a metal.", "r²SCAN can give a metal moments that are too large, or that the real one lacks, and can choose the wrong order."], "caution": "The crystal's structure or ground state is in some doubt; see the notes after the results.", "values": {"band_gap_eV": 0.0, "sizes_of_the_largest_moments_within_atomic_spheres_μB": {"Cu": 0.69, "O": 0.14}}, "structure": {"cell": {"a": 5.988, "b": 2.889, "c": 13.03, "beta": 96.41}, "sites": [["Cu", "1a", 0, 0, 0], ["Cu", "1e", 0.5, 0.5, 0], ["Cu", "2m", 0.2011, 0, 0.7975], ["Cu", "2m", 0.4006, 0, 0.5975], ["Cu", "2n", 0.0961, 0.5, 0.404], ["Pt", "2n", 0.299, 0.5, 0.2021], ["O", "2n", 0.0056, 0.5, 0.7447], ["O", "2n", 0.2003, 0.5, 0.0481], ["O", "2n", 0.2011, 0.5, 0.5501], ["O", "2n", 0.3958, 0.5, 0.8512], ["O", "2n", 0.3959, 0.5, 0.3558]], "relaxed_in": "r²SCAN", "starting_structure": "a calculated one from the Alexandria database"}, "ground_state": {"method": "r²SCAN", "program": "dft", "energy_above_hull_meV_per_atom": 12, "band_gap_eV": 0.0, "band_gap_with_spin_orbit_eV": 0.0, "magnetic_order": "antiferromagnetic"}, "notes_on_the_results": {"notes": ["The valence and conduction bands overlap, by at least 0.09 eV.", "The remaining notes are on the crystal's structure and ground state.", "Learned potentials relaxed some other structures of this formula and put them higher, and DFT didn't calculate them, so one may still be lower.", "In its magnetic order, a distortion strains the crystal by up to 0.6% and shifts atoms by up to 0.04 Å, which is averaged out in the structure that is given."]}, "run_times": {"this_property": ["HSE06 single point with band energies, 2 runs (40 atoms, 24 k-points, bands at 10 k-points, spin-polarised): 2.2 to 2.5 min each on 32 vCPUs (AMD EPYC).", "PBEsol+U single point, 2 runs (40 atoms, 9 k-points, spin-polarised): 18 to 25 s each on 4 vCPUs (AMD EPYC).", "PBEsol+U search for the lowest filling of the orbitals (40 atoms, 9 k-points, spin-polarised, light settings): 61 s on 4 vCPUs (AMD EPYC).", "Together these used 2.6 vCPU-hours."]}}